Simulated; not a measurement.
{"formula": "Cu2ZnGeTe4", "space_group": "I-4", "property": "point defect", "of": {"defect": "Te vacancy"}, "method": {"name": "r²SCAN+rVV10 supercell at one k-point, searched from several starting structures in PBEsol, corrected for its size, and set against HSE06's band edges", "program": "VASP 6.6.1, with our DFT code for the band edges and the permittivity, and pydefect 0.10.1 for the correction", "known_error": "Seven anion vacancies' levels were 0.6 eV from measured ones on average; formation energies were 0.5 eV off for Schottky and Frenkel pairs, nearly all in halides, and a like calculation of neutral oxygen vacancies was 0.8 eV off; those tests had no host whose gap r²SCAN closes."}, "notes": ["The remaining notes are on the crystal's structure and ground state.", "r²SCAN+rVV10 puts Cu's and Ag's filled d levels too high, so such a compound's gap is typically 0.6 to 1.1 eV too narrow, and can close."], "caution": "Some of these results are doubtful; see the notes after them.", "structure": {"cell": {"a": 5.991, "c": 11.923}, "sites": [["Cu", "2a", 0, 0, 0], ["Cu", "2c", 0, 0.5, 0.25], ["Zn", "2b", 0, 0, 0.5], ["Ge", "2d", 0, 0.5, 0.75], ["Te", "8g", 0.239, 0.2491, 0.1236]], "relaxed_in": "r²SCAN+rVV10", "starting_structure": "a calculated one from the Materials Project"}, "values": {"host_band_gap_eV": 0.55, "stable_charges": [0], "further_charges_may_be_stable": true, "transition_levels": [], "formation_energy_with_fermi_level_at_valence_band_top_eV": {"0": 1.9}, "formation_energy_with_fermi_level_in_mid_gap_eV": 1.9, "growth_for_these_energies": {"favours_the_defect": "most", "chemical_potentials_from_elements_at_0_K_eV": {"Te": -0.14}, "in_equilibrium_with": ["the phases into which the crystal would decompose, in its place", "elemental Ge", "solid ZnTe from the Materials Project", "solid Cu₃GeTe₄ (structure by analogy)"]}, "opposite_growth": {"chemical_potentials_from_elements_at_0_K_eV": {"Te": 0.0}, "in_equilibrium_with": ["the phases into which the crystal would decompose, in its place", "elemental Te"], "adds_to_formation_energy_eV": 0.14}}, "ground_state": {"method": "r²SCAN+rVV10", "program": "our DFT code", "energy_above_hull_meV_per_atom": 11, "magnetic_order": "none"}, "notes_on_the_results": {"notes": ["Charges from +2 to 0 were calculated, in a supercell of 48 atoms whose images lie 11.2 Å apart. There, at one mean-value k-point, away from Γ, VASP relaxed six defect structures with PBEsol, and then, with r²SCAN+rVV10, the best at each charge that the defect held. A relaxation stops, often at its first step in the second functional, once it is predicted to gain under 4 meV more in the first or 8 meV in the second, and that gain is counted. One that runs out of steps may have up to 50 meV left. The size correction (after Kumagai and Oba) uses a static permittivity of 14.5 to 14.8 by axis, from our DFT code's perturbation theory with r²SCAN. That functional gives this crystal a direct gap of only 0.22 eV, so the permittivity is a rough one, from a coarse k-mesh that avoids the points of high symmetry.", "Aligned by the mean electrostatic potential, HSE06's valence-band top lies 0.38 eV below r²SCAN+rVV10's, and its conduction-band bottom 0.12 eV above r²SCAN+rVV10's, whose gap is 0.05 eV with the supercell's settings. Since its bands meet or nearly do, r²SCAN+rVV10's edges needn't be the same states as HSE06's, so whatever rests on them is rough. Spin–orbit coupling is left out, and may narrow that gap by up to a few tenths of an eV. Unless it is said below, a deep level stays put while those edges move, so its depth changes by that edge's shift.", "The defect is neutral at every Fermi level, with no level in the gap.", "At a charge of 0, its 2 nearest Cu (at first 2.54 to 2.57 Å away) move about 0.5 Å outwards, its nearest Zn (at first 2.62 Å away) moves about 0.5 Å outwards, and its nearest Ge (at first 2.64 Å away) moves about 0.55 Å inwards.", "These energies put the crystal 11 meV per atom above its competing phases of other formulas, which is within the functional's error, so it is taken as level with them, which narrows the chemical potentials' range or fixes them.", "No run was made at a negative charge, since the search stops where PBEsol shows no level of the defect's own for more electrons, so such a state isn't ruled out."]}, "run_times": {"this_property": ["Our DFT code, r²SCAN single point, 2 runs (8 atoms): 10 s (4×4×4 k-mesh) and 24 s (432 k-points) on 4 vCPUs (AMD EPYC).", "Our DFT code, r²SCAN single point with band energies (8 atoms, 200 k-points, bands at 162 k-points): 18 s on 16 vCPUs (AMD EPYC).", "Our DFT code, r²SCAN single point with band energies, 3 runs (8 atoms): from 11 s (5×5×5 k-mesh, bands at 4 k-points) to 15 s (200 k-points, bands at 3 k-points) on 4 vCPUs (AMD EPYC), summing to 41 s.", "Our DFT code, HSE06 single point with band energies, 2 runs (8 atoms, 75 k-points, bands at 3 k-points): 68 to 72 s each on 16 vCPUs (AMD EPYC).", "Our DFT code, HSE06 single point (8 atoms, 75 k-points): 43 s on 16 vCPUs (AMD EPYC).", "Our DFT code, r²SCAN DFPT permittivity and Born charges with their ground state (8 atoms, 4×4×4 k-mesh): 3.2 min on 16 vCPUs (AMD EPYC).", "Our DFT code, r²SCAN DFPT Γ-point phonons with their ground state (8 atoms, 4×4×4 k-mesh): 11 min on 16 vCPUs (AMD EPYC).", "pydefect, finite-size charge corrections, 3 runs: 2 s each on 4 vCPUs (AMD EPYC), summing to 6 s.", "Its runs, timed or not, include those on the perfect crystal, and any on an element, but not those behind its hull of competing phases."]}}